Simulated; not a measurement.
{"formula": "Sr2FeMoO6", "space_group": "P2_1/c", "property": "electric field gradients and quadrupole couplings", "method": {"name": "r²SCAN+U (U = 2.5 eV on Fe and 2.7 eV on Mo)", "program": "dft", "known_error": "In our tests on 74 crystals, none a known magnet or with a U, 83 quadrupole couplings lay typically 10% from the measured ones, but small ones can be far off, and in four salts with nearly degenerate d orbitals Fe's Mössbauer splittings were mostly 1.6 to 3 times too large."}, "notes": ["The gradients are for atoms at rest. Vzz is the tensor's principal value of largest size. A coupling is the size of eQVzz/h, for the isotope's tabulated quadrupole moment Q (Stone, IAEA, INDC(NDS)-0833, 2021). A site's number counts its element's sites in the structure's order.", "The gradients are those of the magnetic state, whose order, uneven filling of the orbitals or slight distortion can give a site a gradient or an asymmetry that the structure's symmetry forbids. Where it makes a site's atoms differ, the largest is given. An NQR line leaves out the hyperfine field of that order, which would split it.", "The remaining notes are on the crystal's structure and ground state.", "The gap in r²SCAN+U may be too narrow, but a U on Mo or W can also open a gap in a crystal that is really a metal.", "r²SCAN+U can choose the wrong magnetic order, or give one to a crystal that really has none."], "caution": "The crystal's structure or ground state is in some doubt; see the notes after the results.", "structure": {"cell": {"a": 5.588, "b": 5.571, "c": 9.708, "beta": 125.25}, "sites": [["Sr", "4e", 0.25, 0.0108, 0.7507], ["Fe", "2a", 0, 0, 0], ["Mo", "2d", 0.5, 0, 0.5], ["O", "4e", 0.2212, 0.2226, 0.4786], ["O", "4e", 0.2448, 0.7311, 0.4763], ["O", "4e", 0.2951, 0.0046, 0.2512]], "relaxed_in": "r²SCAN+U (U = 2.5 eV on Fe and 2.7 eV on Mo)", "starting_structure": "a calculated one from the Alexandria database"}, "values": {"sites": {"Sr": {"Vzz_1e21_V_per_m2": -3.23, "asymmetry": 0.28, "isotope": "87Sr", "quadrupole_coupling_size_MHz": 23.8, "highest_NQR_line_MHz": 3.95}, "Fe": {"Vzz_1e21_V_per_m2": 4.26, "asymmetry": 0.14}, "Mo": {"Vzz_1e21_V_per_m2": 5.67, "asymmetry": 0.33, "isotope": "95Mo", "quadrupole_coupling_size_MHz": 3.02, "highest_NQR_line_MHz": 0.888}, "O1": {"Vzz_1e21_V_per_m2": 1.91, "asymmetry": 0.32, "Vzz_axis": "towards a neighbouring Fe", "isotope": "17O", "quadrupole_coupling_size_MHz": 1.18, "highest_NQR_line_MHz": 0.348}, "O2": {"Vzz_1e21_V_per_m2": 4.05, "asymmetry": 0.61, "Vzz_axis": "along its bonds to Fe and Mo", "isotope": "17O", "quadrupole_coupling_size_MHz": 2.51, "highest_NQR_line_MHz": 0.707}, "O3": {"Vzz_1e21_V_per_m2": 3.96, "asymmetry": 0.31, "Vzz_axis": "along its bonds to Fe and Mo", "isotope": "17O", "quadrupole_coupling_size_MHz": 2.45, "highest_NQR_line_MHz": 0.722}}}, "ground_state": {"method": "r²SCAN+U", "program": "dft", "energy_above_hull_meV_per_atom": 0, "magnetic_order": "ferrimagnetic"}, "notes_on_the_results": {"notes": ["By Löwdin's projections, O1's p orbital along the axis of Vzz holds 1.64 electrons, and the two across it 1.67 each on average; O2's p orbital along the axis of Vzz holds 1.62 electrons, and the two across it 1.71 each on average; O3's p orbital along the axis of Vzz holds 1.62 electrons, and the two across it 1.70 each on average. These counts move charge from anions to cations, so they compare only between sites with like neighbours, and to about 0.03 electron. In our tests an imbalance of under 0.2 electron followed the gradient poorly.", "The remaining notes are on the crystal's structure and ground state.", "The electrons with a U may settle in several states, and this is the lowest that a search found in this cell."]}, "run_times": {"this_property": ["r²SCAN+U single point with electric field gradients (20 atoms, 150 k-points, spin-polarised): 38 s on 16 vCPUs (AMD EPYC).", "r²SCAN+U single point (20 atoms, 150 k-points, spin-polarised): 36 s on 16 vCPUs (AMD EPYC).", "Together these used 20 vCPU-minutes."]}}